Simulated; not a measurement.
{"formula": "C13H12S2", "space_group": "P2_12_12", "property": "spin–orbit splittings at the band edges", "method": {"name": "r²SCAN with spin–orbit coupling", "program": "dft", "known_error": "In our tests on 11 semiconductors with no atom heavier than tellurium, r²SCAN's split-off energies were typically 5% under the measured ones (in Carrier and Wei, arXiv:cond-mat/0403409), while its gaps are usually too narrow, and its spin splittings have had only one test against measurement (Sakano et al., arXiv:1205.3005)."}, "notes": ["The bands, and so the gap, were made self-consistent with spin–orbit coupling, with no atom moved.", "Coordinates of k are in the reciprocal axes of the conventional cell.", "The remaining notes are on the crystal's structure and ground state.", "In a crystal of molecules, the gap in r²SCAN+rVV10 was typically 35 to 45% narrower than by G₀W₀ in our tests."], "values": {"r²SCAN_gap_without_the_coupling_eV": 3.57, "r²SCAN_gap_with_the_coupling_eV": 3.57, "valence_top_at": "near k = (0, 0.08, 0.5)", "conduction_bottom_at": "near k = (0, 0, 0.21)", "valence_spin_splitting_meV": 7, "valence_spin_splitting_coefficient_α_eV_Å": 0.08, "conduction_spin_splitting_meV": 0}, "structure": {"cell": {"a": 10.127, "b": 12.029, "c": 4.377}, "sites": [["C", "2a", 0, 0, 0.2335], ["C", "4c", 0.0086, 0.3356, 0.805], ["C", "4c", 0.0161, 0.2301, 0.9348], ["C", "4c", 0.1043, 0.3719, 0.601], ["C", "4c", 0.1213, 0.1602, 0.8614], ["C", "4c", 0.2092, 0.302, 0.5273], ["C", "4c", 0.218, 0.1971, 0.6561], ["H", "4c", 0.0228, 0.9299, 0.3826], ["H", "4c", 0.0595, 0.7952, 0.095], ["H", "4c", 0.0734, 0.6107, 0.8665], ["H", "4c", 0.0983, 0.4536, 0.4977], ["H", "4c", 0.2003, 0.643, 0.4033], ["H", "4c", 0.2164, 0.8291, 0.6346], ["S", "4c", 0.1481, 0.0271, 0.0169]], "relaxed_in": "r²SCAN+rVV10", "starting_structure": "a measured one from the Crystallography Open Database"}, "ground_state": {"method": "r²SCAN+rVV10", "program": "dft", "energy_above_hull_meV_per_atom": 150, "magnetic_order": "none"}, "notes_on_the_results": {"notes": ["Without the coupling, neither edge is a threefold level that lies clear of the other bands, so no split-off energy is given.", "Spins at the valence edge: the band's two branches lie 6.9 meV apart. The edge lies 0.044 Å⁻¹ from the zone-boundary point k = (0, 0, 0.5), where time reversal makes them meet, and 1.6 meV higher than the band there. Near that point they part by 2αk, with a linear coefficient α of 0.08 eV Å along [0 1 0] and next to nothing across it. The spins keep mostly to one axis, along [0 1 0]. Their component along it makes up 99% of their squared length, with each direction of k weighted by its splitting squared. Rashba's pattern makes up 0% of the spins' squared length, with the same weights.", "Spins at the conduction edge: the band's two branches lie within 1 meV of each other. The edge is a valley away from the k-points at which time reversal makes them meet, so it has no linear coefficient.", "The remaining notes are on the crystal's structure and ground state.", "Its volume ends 6% smaller than in the measured structure from which it began. The calculation leaves out thermal and zero-point expansion."]}, "run_times": {"this_property": ["r²SCAN single point (54 atoms, 20 k-points): 40 s on 4 vCPUs (Intel Xeon).", "r²SCAN single point (54 atoms, 84 k-points): 21 s on 16 vCPUs (Intel Xeon).", "r²SCAN single point with band energies, 2 runs (54 atoms, 20 k-points): 23 s (bands at 13 k-points) and 34 s (bands at 48 k-points) on 16 vCPUs (Intel Xeon).", "r²SCAN+SOC single point with band energies (54 atoms, 20 k-points, with a search for the band edges over many further k-points): 2.2 min on 16 vCPUs (Intel Xeon).", "Together these used 58 vCPU-minutes."]}}